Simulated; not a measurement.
{"formula": "Ti5Fe3", "space_group": "P4/mmm", "property": "relaxed structure and formation energy", "method": {"name": "r²SCAN", "program": "dft", "known_error": "On magnetic metals in our tests, it missed measured formation enthalpies by 0.08 eV per atom and volumes by 2% on average. Its competing phases and elements may have used one too. Put on one zero, their energies agreed within 0.13 meV per atom in nine of ten, but about one magnetic run in fifty ended in another state."}, "notes": ["A learned potential took the relaxation's first steps, and DFT finished it. No distortion of lower symmetry was looked for, except any that an order of spins or orbitals brings, so the crystal may be unstable against one.", "The hull is built from a list of measured and predicted phases of these elements, in the same method. Most of those were relaxed by a learned potential and then loosely by DFT, which in a few left the potential's cell as it was.", "In our tests the cohesive energies of 22 transition metals missed by 0.4 eV per atom on average, and a compound carries its elements' errors in proportion.", "The states at the Fermi level are averaged over about 0.1 eV.", "A label such as Ti1 counts that element's sites, in the structure's order.", "The formation energy is relative to ω-Ti (lower in r²SCAN than its usual form) and ferromagnetic bcc Fe.", "Our list of phases has no other structure of this formula, so none was compared.", "r²SCAN puts the magnetic metals Cr, Fe and Co too low in energy beside many of their compounds, so one that has been made can seem unstable, most of all where that element is among its competing phases. In our tests, the formation energies of CoSb, Co₂P, Zr₂Co, HfCo₂, FeGe, FeSi and Cr₃Si lay about 0.1 to 0.2 eV per atom above measured ones, but those of Pt's alloys with Cr or Fe (CrPt₃, FePt, FePt₃ and Fe₃Pt) lay about as far below."], "caution": "Some of these results are doubtful; see the notes after them.", "structure": {"cell": {"a": 2.965, "c": 12.467}, "sites": [["Ti", "1a", 0, 0, 0], ["Ti", "2g", 0, 0, 0.2338], ["Ti", "2h", 0.5, 0.5, 0.3833], ["Fe", "1b", 0, 0, 0.5], ["Fe", "2h", 0.5, 0.5, 0.1174]], "relaxed_in": "r²SCAN", "before_relaxation": {"source": "a calculated one from the Alexandria database", "space_group": "P4/mmm", "cell": {"a": 2.976, "c": 12.491}, "sites": [["Ti", "1a", 0, 0, 0], ["Ti", "2g", 0, 0, 0.2345], ["Ti", "2h", 0.5, 0.5, 0.3827], ["Fe", "1b", 0, 0, 0.5], ["Fe", "2h", 0.5, 0.5, 0.1181]]}}, "values": {"formation_energy_eV_per_atom": -0.124, "energy_above_hull_meV_per_atom": 47, "cohesive_energy_eV_per_atom": 4.8, "band_gap_eV": 0.0, "states_at_fermi_level_per_eV_per_atom": 0.72, "unenhanced_sommerfeld_coefficient_mJ_per_K2_per_mol_of_atoms": 1.7, "density_g_per_cm3": 6.16, "volume_Å3_per_atom": 13.7, "magnetic_order": "ferromagnetic", "kind_of_order_is_decided_in_this_method": false, "net_moment_μB_per_formula_unit": 0.4, "dimensions_of_bonding": 3, "is_polar": false, "nearest_neighbours_Å": {"Ti–Fe": 2.55}, "neighbours": {"Ti1": "8 Fe at 2.56 Å and 6 Ti (2 at 2.91 and 4 at 2.97 Å)", "Ti2": "4 Fe at 2.55 Å and 9 Ti (4 at 2.81, 1 at 2.91 and 4 at 2.97 Å)", "Ti3": "4 Fe at 2.55 Å and 9 Ti (4 at 2.81, 1 at 2.91 and 4 at 2.97 Å)", "Fe1": "8 Ti at 2.55 Å and 4 Fe at 2.97 Å", "Fe2": "8 Ti (4 at 2.55 and 4 at 2.56 Å) and 5 Fe (1 at 2.93 and 4 at 2.97 Å)"}, "lowest_mixture_of_other_formulas": [{"formula": "TiFe", "space_group": "Pm-3m", "share_of_atoms": 0.75, "formation_energy_eV_per_atom": -0.228, "structure_is_from": "the Materials Project"}, {"formula": "Ti", "share_of_atoms": 0.25}], "energy_above_that_mixture_meV_per_atom": 47}, "notes_on_the_results": {"notes": ["The relaxed crystal is itself among the listed phases, one from Alexandria.", "The magnetic order is undecided, since the lowest states are too close to rank with confidence. DFT often gives a metal weak moments that the real one lacks, so this one's may not be real."]}, "run_times": {"relaxation_and_ground_state": ["The learned potential PET-OMat, first guess at the structure, which DFT may not use (8 atoms): 9 s on 4 vCPUs (Intel Xeon).", "r²SCAN single point, 16 runs: from 10 s (8 atoms, 392 k-points, light settings) to 67 s (16 atoms, 196 k-points, spin-polarised, light settings) on 4 vCPUs (AMD EPYC), summing to 8.5 min.", "r²SCAN single point, 9 runs (spin-polarised): from 12 s (16 atoms, 196 k-points, light settings) to 81 s (32 atoms, 128 k-points, light settings) on 16 vCPUs (AMD EPYC), summing to 5.2 min.", "r²SCAN relaxation, 3 runs (8 atoms, spin-polarised): from 11 s (324 k-points, 5 steps) to 31 s (288 k-points, 10 steps) on 16 vCPUs (AMD EPYC), summing to 54 s.", "r²SCAN single point, 2 runs (8 atoms, spin-polarised, light settings): 38 s (324 k-points) and 67 s (392 k-points) on 4 vCPUs (AMD EPYC).", "r²SCAN single point with band energies (8 atoms, 864 k-points, bands at 207 k-points, spin-polarised): 21 s on 16 vCPUs (AMD EPYC).", "Together these used 2.4 vCPU-hours."]}}